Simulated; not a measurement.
{"formula": "Sc6RhZn3", "space_group": "P2_1/m", "property": "relaxed structure and formation energy", "method": {"name": "r²SCAN", "program": "dft", "known_error": "On alloys and other crystals with few anions or none in our tests, it missed measured formation enthalpies by 0.05 eV per atom and volumes by 1.5% on average. Its competing phases and elements may have used any of our builds. Put on one zero, their energies agreed within 0.13 meV per atom in nine of ten, but about one magnetic run in fifty ended in another state."}, "notes": ["A learned potential took the relaxation's first steps, and DFT finished it. No distortion of lower symmetry was looked for, except any that an order of spins or orbitals brings, so the crystal may be unstable against one.", "The hull is built from a list of measured and predicted phases of these elements, in the same method. Most of those were relaxed by a learned potential and then loosely by DFT, which in a few left the potential's cell as it was.", "In our tests the cohesive energies of 22 transition metals missed by 0.4 eV per atom on average, and a compound carries its elements' errors in proportion.", "The states at the Fermi level are averaged over about 0.1 eV.", "A label such as Sc1 counts that element's sites, in the structure's order.", "The formation energy is relative to hcp Sc (ferromagnetic in r²SCAN, unlike the real metal; the moments lower that metal by about 40 meV per Sc atom), fcc Rh and hcp Zn.", "Our list of phases has no other structure of this formula, so none was compared."], "caution": "Some of these results are doubtful; see the notes after them.", "structure": {"cell": {"a": 8.243, "b": 4.748, "c": 10.365, "beta": 108.55}, "sites": [["Sc", "2e", 0.0306, 0.25, 0.4108], ["Sc", "2e", 0.2614, 0.25, 0.0009], ["Sc", "2e", 0.3732, 0.25, 0.3409], ["Sc", "2e", 0.3859, 0.25, 0.6353], ["Sc", "2e", 0.6566, 0.25, 0.1777], ["Sc", "2e", 0.8328, 0.25, 0.8334], ["Rh", "2e", 0.5423, 0.25, 0.9034], ["Zn", "2e", 0.0932, 0.25, 0.7171], ["Zn", "2e", 0.729, 0.25, 0.5275], ["Zn", "2e", 0.9827, 0.25, 0.1299]], "relaxed_in": "r²SCAN", "before_relaxation": {"source": "a calculated one from the Alexandria database", "space_group": "P2_1/m", "cell": {"a": 8.297, "b": 4.752, "c": 10.406, "beta": 108.45}, "sites": [["Sc", "2e", 0.0313, 0.25, 0.4095], ["Sc", "2e", 0.2604, 0.25, 0.0027], ["Sc", "2e", 0.3741, 0.25, 0.3412], ["Sc", "2e", 0.3867, 0.25, 0.6341], ["Sc", "2e", 0.6549, 0.25, 0.1781], ["Sc", "2e", 0.8328, 0.25, 0.8301], ["Rh", "2e", 0.5433, 0.25, 0.9026], ["Zn", "2e", 0.0982, 0.25, 0.7183], ["Zn", "2e", 0.7292, 0.25, 0.5267], ["Zn", "2e", 0.9796, 0.25, 0.1264]]}}, "values": {"formation_energy_eV_per_atom": -0.43, "energy_above_hull_meV_per_atom": 44, "cohesive_energy_eV_per_atom": 3.83, "band_gap_eV": 0.0, "states_at_fermi_level_per_eV_per_atom": 0.62, "unenhanced_sommerfeld_coefficient_mJ_per_K2_per_mol_of_atoms": 1.46, "density_g_per_cm3": 4.91, "volume_Å3_per_atom": 19.23, "magnetic_order": "ferromagnetic", "kind_of_order_is_decided_in_this_method": false, "net_moment_μB_per_formula_unit": 0.69, "dimensions_of_bonding": 3, "is_polar": false, "nearest_neighbours_Å": {"Sc–Rh": 2.67, "Sc–Zn": 2.75}, "neighbours": {"Sc1": "7 Zn at 2.75 to 3.09 Å and 5 Sc at 3.11 to 3.26 Å [anticuboctahedron]", "Sc2": "3 Rh (1 at 2.81 and 2 at 2.87 Å), 4 Zn (1 at 2.82, 1 at 3.00 and 2 at 3.13 Å) and 7 Sc at 3.17 to 3.40 Å", "Sc3": "4 Zn (1 at 2.96, 2 at 2.99 and 1 at 3.27 Å) and 8 Sc at 3.02 to 3.35 Å", "Sc4": "1 Rh at 2.67 Å, 4 Zn (1 at 2.80, 2 at 2.89 and 1 at 3.35 Å) and 7 Sc (6 at 3.02 to 3.15 and 1 at 3.60 Å)", "Sc5": "3 Rh (1 at 2.70 and 2 at 2.86 Å), 4 Zn (1 at 2.88, 2 at 3.11 and 1 at 3.48 Å) and 7 Sc at 3.15 to 3.29 Å", "Sc6": "1 Rh at 2.71 Å, 5 Zn (3 at 2.78, 1 at 2.92 and 1 at 3.01 Å) and 6 Sc at 3.14 to 3.60 Å", "Rh": "8 Sc at 2.67 to 2.87 Å [cube]", "Zn1": "8 Sc at 2.75 to 3.11 Å and 3 Zn (1 at 3.02 and 2 at 3.03 Å)", "Zn2": "11 Sc at 2.89 to 3.48 Å and 1 Zn at 3.02 Å [anticuboctahedron]", "Zn3": "9 Sc at 2.78 to 3.27 Å and 2 Zn at 3.03 Å"}, "shortest_distances_of_other_pairs_Å": {"Rh–Rh": 3.32, "Rh–Zn": 3.59}, "lowest_mixture_of_other_formulas": [{"formula": "Sc2Zn", "space_group": "Pnma", "share_of_atoms": 0.6, "formation_energy_eV_per_atom": -0.295, "structure_is_from": "OQMD"}, {"formula": "Sc5Rh4Zn", "space_group": "P4/mmm", "share_of_atoms": 0.21, "formation_energy_eV_per_atom": -0.94, "structure_is_from": "OQMD"}, {"formula": "Sc6RhZn5", "space_group": "Cmmm", "share_of_atoms": 0.19, "formation_energy_eV_per_atom": -0.519, "structure_is_from": "Alexandria"}], "energy_above_that_mixture_meV_per_atom": 44}, "notes_on_the_results": {"notes": ["The magnetic order is undecided, since a rougher run with opposed spins, which are slight within the atomic spheres, ended near or below parallel spins and wasn't followed up. DFT often gives a metal weak moments that the real one lacks, so this one's may not be real."]}, "run_times": {"relaxation_and_ground_state": ["The learned potential PET-MAD, first guess at the structure, which DFT may not use (20 atoms): 15 s on 4 vCPUs (AMD EPYC).", "r²SCAN single point (20 atoms, 32 k-points, spin-polarised): 78 s on 4 vCPUs (Intel Xeon).", "r²SCAN single point, 14 runs: from 19 s (20 atoms, 120 k-points, light settings) to 5.0 min (40 atoms, 60 k-points, spin-polarised, light settings) on 16 vCPUs (Intel Xeon), summing to 20 min.", "r²SCAN relaxation, 2 runs (20 atoms, 96 k-points): 33 s (5 steps) and 2.5 min (spin-polarised, 6 steps) on 16 vCPUs (Intel Xeon).", "r²SCAN single point with band energies (20 atoms, 240 k-points, bands at 191 k-points, spin-polarised): 2.6 min on 16 vCPUs (Intel Xeon).", "Together these used 7.0 vCPU-hours."]}}